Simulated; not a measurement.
{"pair": "Al–Os", "atomic_numbers": [13, 76], "series": ["Short-range repulsion between Al and another atom", "Short-range repulsion between Os and another atom"], "about": "The energy of two neutral atoms as they're pushed together, over that of the separate atoms in the same method. It sets how an ion scatters and slows in plasma etching, sputtering and implantation. Each value is that of the lowest electronic state found with the nuclei at rest. A real collision can be too fast to stay in that state, and can eject electrons, and in a solid the neighbours change the last few eV.", "method": "All-electron calculations in PySCF, spin-unrestricted, with scalar relativity (spin-free X2C), Gaussian nuclei, density fitting and no spin–orbit coupling. The basis is Dyall's uncontracted all-electron triple-zeta one, to which we added even-tempered diffuse functions, and d and f functions in its gaps. It has no counterpoise correction. Of the functionals, r²SCAN is the main one, and only ωB97M-V has a term for dispersion.", "search": "At each distance r²SCAN searched the spins and the numbers of filled σ, π, δ and φ orbitals, in the like double-zeta basis, with real orbitals and the symmetry C2v. It moved one electron at a time, tried the neighbouring distances' configurations and orbitals, and tried opposite spins on the two atoms. The other methods ranked up to twelve of its configurations within 2 eV of its lowest, in that basis. Its own lowest few and each of theirs were then run in the triple-zeta basis, where each method gives its lowest. They all start from r²SCAN's orbitals, so they can miss a state that it puts higher or lacks, as where Hartree–Fock would part the two spins further, or slide into another of the same symmetry. No solution's stability was tested, so one may be a saddle point, and too high. For each free atom, up to eight within 2 eV were run in every method. A d-block atom was also run from every high-spin filling of its s and d orbitals, and of their hybrids. Under about 100 eV, Hartree–Fock then made a like search of its own for the pair, and gives the lower of its two results. MP2 and CCSD(T) weren't run on that search's states.", "correlated_methods": "CCSD(T) is unrestricted MP2 in the triple-zeta basis, plus the difference between CCSD(T) and MP2 in the double-zeta one, without its highest empty orbitals. For the pair it's the lowest over the configurations that are lowest in r²SCAN, ωB97M-V or MP2. A run with an amplitude over 0.6 has broken down, and isn't counted, for the pair or for an atom. CCSD(T) also needs the same Hartree–Fock determinant in both bases. So under 100 eV it isn't given where a jump in the difference between their MP2 correlation energies suggests otherwise, as at about 0.2% of points. MP2 and CCSD(T) correlate the outer 11 of the 89 electrons, and are given only at distances where a gap still lies between those and the rest. In MP2 tests of four heavy pairs that freeze shallow shells, that raised the repulsion by up to 4% at 20 to 110 eV, and by up to 16% at a few eV.", "formulas": "ZBL, Kr–C and Molière aren't calculations of this pair. They're the general screened Coulomb formulas that simulators of sputtering and implantation use, with the last two on Firsov's screening length, as in SDTrimSP's manual (Mutzke et al., report IPP 2019-02).", "numerical_checks": "A sample of 89 pairs was searched again, about twice as widely. Atoms with open d shells are the hardest to search, and there is one such atom in 39 of those pairs, and two in 14. Of the sample's 1845 distances, the second search was over 0.05 eV lower at 5 (at worst by 0.08 eV, for Mg–La at 2.2 Å, or 4% of its energy of 2.11 eV), and the first at 4 (at worst by 0.12 eV, for Br–Zr at 2 Å, or 7.1% of its energy of -1.67 eV). At 24 test geometries of 12 pairs, a much finer grid, exact integrals on the same density, and dropping fewer nearly dependent functions each moved r²SCAN's repulsion by at most 0.004 eV, and at most 0.7%.", "lab_check": "This sort of pair hasn't been checked against measurements, which we have only for pairs of noble gases. Pairs of noble gases missed our check against 26 curves of 14 pairs, which were fitted to the scattering of fast beams between 1954 and 1974, and mostly come from one review (Leonas, Sov. Phys. Usp. 15, 266 (1973)). At the middles of those curves, from 0.4 to 78 eV, r²SCAN's closest approach is off by a mean 5.4% (the mark was 5%, the signed mean is +3.7% and the worst 13%), CCSD(T)'s by 5.4% and the ZBL formula's by 9.7%. In its changes between pairs, of a mean 0.61 Å, r²SCAN is off by 21% (the mark was a third), with the right sign in 219 of the 222 over 0.1 Å.", "doubts": ["All the methods lack spin–orbit coupling, which is strong in Os. In rough tests of six pairs with W, Pt, Pb or Bi (smeared r²SCAN without spin, in the double-zeta basis), it raised the repulsion by 8 to 48% at 2 to 5 eV, and moved it by up to 5% near 35 eV, and by at most 0.6% over 200 eV. So the last few eV are probably too low, and the free atom's spin needn't be the real one's."], "free_atoms_in_r²SCAN": {"Al": {"spin": 1, "highest_filled_level_eV": -3.33}, "Os": {"spin": 4, "highest_filled_level_eV": -5.02}}, "energies_eV": [{"distance_Å": 0.25, "r²SCAN": 9277.1, "LDA": 9262.9, "PBE0": 9274.2, "ωB97M-V": 9277.6, "Hartree–Fock": 9280.5, "ZBL": 10038.9, "Kr–C": 9405.6, "Molière": 9506.0}, {"distance_Å": 0.3, "r²SCAN": 5910.3, "LDA": 5898.8, "PBE0": 5908.4, "ωB97M-V": 5911.0, "Hartree–Fock": 5913.9, "ZBL": 6485.8, "Kr–C": 6077.1, "Molière": 6388.3}, {"distance_Å": 0.35, "r²SCAN": 3962.0, "LDA": 3951.7, "PBE0": 3960.5, "ωB97M-V": 3962.7, "Hartree–Fock": 3966.5, "ZBL": 4375.5, "Kr–C": 4091.3, "Molière": 4490.6}, {"distance_Å": 0.4, "r²SCAN": 2760.5, "LDA": 2751.0, "PBE0": 2759.3, "ωB97M-V": 2761.4, "Hartree–Fock": 2766.2, "ZBL": 3053.3, "Kr–C": 2842.8, "Molière": 3256.9}, {"distance_Å": 0.45, "r²SCAN": 1967.9, "LDA": 1959.7, "PBE0": 1967.0, "ωB97M-V": 1968.8, "Hartree–Fock": 1973.3, "ZBL": 2189.2, "Kr–C": 2026.2, "Molière": 2415.6}, {"distance_Å": 0.5, "r²SCAN": 1422.2, "LDA": 1415.2, "PBE0": 1421.6, "ωB97M-V": 1423.2, "Hartree–Fock": 1426.9, "ZBL": 1604.9, "Kr–C": 1475.0, "Molière": 1821.4}, {"distance_Å": 0.6, "r²SCAN": 780.2, "LDA": 774.8, "PBE0": 780.0, "ωB97M-V": 781.2, "Hartree–Fock": 784.5, "ZBL": 908.5, "Kr–C": 822.5, "Molière": 1072.2}, {"distance_Å": 0.7, "r²SCAN": 459.7, "LDA": 455.1, "PBE0": 459.7, "ωB97M-V": 460.8, "Hartree–Fock": 464.0, "ZBL": 541.9, "Kr–C": 483.3, "Molière": 651.6}, {"distance_Å": 0.8, "r²SCAN": 283.6, "LDA": 279.6, "PBE0": 283.8, "ωB97M-V": 284.7, "Hartree–Fock": 288.9, "MP2": 286.1, "CCSD(T)": 286.2, "ZBL": 336.0, "Kr–C": 295.3, "Molière": 404.9}, {"distance_Å": 0.9, "r²SCAN": 177.4, "LDA": 173.9, "PBE0": 177.6, "ωB97M-V": 178.5, "Hartree–Fock": 182.8, "MP2": 179.4, "CCSD(T)": 180.0, "ZBL": 214.7, "Kr–C": 185.7, "Molière": 255.7}, {"distance_Å": 1.0, "r²SCAN": 111.1, "LDA": 108.1, "PBE0": 111.3, "ωB97M-V": 112.0, "Hartree–Fock": 116.0, "MP2": 112.7, "CCSD(T)": 113.3, "ZBL": 140.7, "Kr–C": 119.4, "Molière": 163.5}, {"distance_Å": 1.1, "r²SCAN": 69.84, "LDA": 67.24, "PBE0": 70.08, "ωB97M-V": 70.63, "Hartree–Fock": 74.3, "MP2": 70.94, "CCSD(T)": 71.57, "ZBL": 94.14, "Kr–C": 78.02, "Molière": 105.6}, {"distance_Å": 1.2, "r²SCAN": 44.37, "LDA": 42.09, "PBE0": 44.64, "ωB97M-V": 45.06, "Hartree–Fock": 48.6, "MP2": 45.18, "CCSD(T)": 45.76, "ZBL": 64.2, "Kr–C": 51.64, "Molière": 68.8}, {"distance_Å": 1.3, "r²SCAN": 28.5, "LDA": 26.37, "PBE0": 28.76, "ωB97M-V": 29.03, "Hartree–Fock": 31.97, "MP2": 29.05, "CCSD(T)": 29.68, "ZBL": 44.53, "Kr–C": 34.52, "Molière": 45.13}, {"distance_Å": 1.4, "r²SCAN": 17.64, "LDA": 15.89, "PBE0": 18.03, "ωB97M-V": 18.26, "Hartree–Fock": 20.92, "MP2": 18.47, "CCSD(T)": 18.79, "ZBL": 31.37, "Kr–C": 23.26, "Molière": 29.78}, {"distance_Å": 1.5, "r²SCAN": 10.53, "LDA": 8.932, "PBE0": 10.89, "ωB97M-V": 11.04, "Hartree–Fock": 13.73, "MP2": 11.17, "CCSD(T)": 11.72, "ZBL": 22.42, "Kr–C": 15.78, "Molière": 19.75}, {"distance_Å": 1.6, "r²SCAN": 5.769, "LDA": 4.273, "PBE0": 5.909, "ωB97M-V": 6.148, "Hartree–Fock": 8.797, "MP2": 6.133, "ZBL": 16.23, "Kr–C": 10.76, "Molière": 13.16}, {"distance_Å": 1.8, "r²SCAN": 0.111, "LDA": -1.215, "PBE0": 0.252, "ωB97M-V": 0.545, "Hartree–Fock": 3.041, "MP2": 0.532, "CCSD(T)": 0.766, "ZBL": 8.812, "Kr–C": 5.067, "Molière": 5.905}, {"distance_Å": 2.0, "r²SCAN": -2.16, "LDA": -3.293, "PBE0": -1.933, "ωB97M-V": -1.599, "Hartree–Fock": 0.719, "MP2": -1.858, "CCSD(T)": -1.505, "ZBL": 4.976, "Kr–C": 2.419, "Molière": 2.684}, {"distance_Å": 2.2, "r²SCAN": -3.002, "LDA": -3.752, "PBE0": -2.658, "ωB97M-V": -2.27, "Hartree–Fock": -0.434, "MP2": -2.148, "CCSD(T)": -2.369, "ZBL": 2.899, "Kr–C": 1.167, "Molière": 1.232}], "closest_approach": {"about": "The turning point of a head-on collision with that energy in the centre-of-mass frame, by interpolating each method's energies.", "values": [{"energy_eV": 1, "distance_Å": {"r²SCAN": 1.754, "LDA": 1.697, "PBE0": 1.759, "ωB97M-V": 1.774, "Hartree–Fock": 1.968, "MP2": 1.775, "CCSD(T)": 1.786, "ZBL": 2.621, "Kr–C": 2.243, "Molière": 2.254}, "formulas'_errors_in_%_of_r²SCAN's_distance": {"ZBL": 49.5, "Kr–C": 27.9, "Molière": 28.5}, "of_the_methods_but_Hartree–Fock": {"spread_in_%_of_r²SCAN's_distance": 5.1, "against_ZBL": "all stop the atoms closer together"}}, {"energy_eV": 3, "distance_Å": {"r²SCAN": 1.678, "LDA": 1.634, "PBE0": 1.681, "ωB97M-V": 1.69, "Hartree–Fock": 1.802, "MP2": 1.691, "CCSD(T)": 1.698, "ZBL": 2.187, "Kr–C": 1.941, "Molière": 1.972}, "formulas'_errors_in_%_of_r²SCAN's_distance": {"ZBL": 30.4, "Kr–C": 15.7, "Molière": 17.5}, "of_the_methods_but_Hartree–Fock": {"spread_in_%_of_r²SCAN's_distance": 3.8, "against_ZBL": "all stop the atoms closer together"}}, {"energy_eV": 10, "distance_Å": {"r²SCAN": 1.509, "LDA": 1.482, "PBE0": 1.515, "ωB97M-V": 1.518, "Hartree–Fock": 1.572, "MP2": 1.52, "CCSD(T)": 1.529, "ZBL": 1.757, "Kr–C": 1.619, "Molière": 1.668}, "formulas'_errors_in_%_of_r²SCAN's_distance": {"ZBL": 16.4, "Kr–C": 7.3, "Molière": 10.5}, "of_the_methods_but_Hartree–Fock": {"spread_in_%_of_r²SCAN's_distance": 3.2, "against_ZBL": "all stop the atoms closer together"}}, {"energy_eV": 30, "distance_Å": {"r²SCAN": 1.289, "LDA": 1.273, "PBE0": 1.291, "ωB97M-V": 1.293, "Hartree–Fock": 1.315, "MP2": 1.293, "CCSD(T)": 1.298, "ZBL": 1.413, "Kr–C": 1.335, "Molière": 1.398}, "formulas'_errors_in_%_of_r²SCAN's_distance": {"ZBL": 9.7, "Kr–C": 3.6, "Molière": 8.5}, "of_the_methods_but_Hartree–Fock": {"spread_in_%_of_r²SCAN's_distance": 1.9, "against_ZBL": "all stop the atoms closer together"}}, {"energy_eV": 100, "distance_Å": {"r²SCAN": 1.023, "LDA": 1.016, "PBE0": 1.023, "ωB97M-V": 1.024, "Hartree–Fock": 1.033, "MP2": 1.026, "CCSD(T)": 1.027, "ZBL": 1.085, "Kr–C": 1.041, "Molière": 1.113}, "formulas'_errors_in_%_of_r²SCAN's_distance": {"ZBL": 6.1, "Kr–C": 1.8, "Molière": 8.8}, "of_the_methods_but_Hartree–Fock": {"spread_in_%_of_r²SCAN's_distance": 1.0, "against_ZBL": "all stop the atoms closer together"}}, {"energy_eV": 300, "distance_Å": {"r²SCAN": 0.788, "LDA": 0.785, "PBE0": 0.788, "ωB97M-V": 0.789, "Hartree–Fock": 0.792, "ZBL": 0.825, "Kr–C": 0.797, "Molière": 0.865}, "formulas'_errors_in_%_of_r²SCAN's_distance": {"ZBL": 4.6, "Kr–C": 1.1, "Molière": 9.7}, "of_the_methods_but_Hartree–Fock": {"spread_in_%_of_r²SCAN's_distance": 0.5, "against_ZBL": "all stop the atoms closer together"}}, {"energy_eV": 1000, "distance_Å": {"r²SCAN": 0.557, "LDA": 0.556, "PBE0": 0.557, "ωB97M-V": 0.557, "Hartree–Fock": 0.558, "ZBL": 0.582, "Kr–C": 0.565, "Molière": 0.614}, "formulas'_errors_in_%_of_r²SCAN's_distance": {"ZBL": 4.5, "Kr–C": 1.5, "Molière": 10.2}, "of_the_methods_but_Hartree–Fock": {"spread_in_%_of_r²SCAN's_distance": 0.2, "against_ZBL": "all stop the atoms closer together"}}, {"energy_eV": 3000, "distance_Å": {"r²SCAN": 0.3881, "LDA": 0.3877, "PBE0": 0.3881, "ωB97M-V": 0.3882, "Hartree–Fock": 0.3884, "ZBL": 0.4026, "Kr–C": 0.3924, "Molière": 0.4134}, "formulas'_errors_in_%_of_r²SCAN's_distance": {"ZBL": 3.7, "Kr–C": 1.1, "Molière": 6.5}, "of_the_methods_but_Hartree–Fock": {"spread_in_%_of_r²SCAN's_distance": 0.1, "against_ZBL": "all stop the atoms closer together"}}]}, "momentum_transfer_cross_section": {"about": "The classical scattering integral of 1 − cos θ over the impact area, at that energy in the centre-of-mass frame, by our own quadrature. A calculated curve counts only where it's positive, so the pair's attraction is left out. The nuclear stopping is the energy that the moving atom loses to one at rest, integrated over the impact area, and so is that area times half its loss in a head-on collision. It's for the elements' mean masses, and leaves out electronic stopping.", "values": [{"energy_eV": 100, "area_Å²": {"r²SCAN": 3.83, "LDA": 3.78, "PBE0": 3.84, "ωB97M-V": 3.85, "Hartree–Fock": 3.92, "MP2": 3.85, "CCSD(T)": 3.87, "ZBL": 4.34, "Kr–C": 3.98, "Molière": 4.48}, "formulas'_errors_in_%_of_r²SCAN's_area": {"ZBL": 13.3, "Kr–C": 3.8, "Molière": 16.9}, "nuclear_stopping": {"Al on Os": {"energy_in_the_laboratory_eV": 114, "eV_Å²": {"r²SCAN": 95.2, "ZBL": 108.0}}, "Os on Al": {"energy_in_the_laboratory_eV": 805, "eV_Å²": {"r²SCAN": 671.0, "ZBL": 760.0}}}}, {"energy_eV": 300, "area_Å²": {"r²SCAN": 2.36, "LDA": 2.34, "PBE0": 2.36, "ωB97M-V": 2.37, "Hartree–Fock": 2.39, "ZBL": 2.58, "Kr–C": 2.4, "Molière": 2.8}, "formulas'_errors_in_%_of_r²SCAN's_area": {"ZBL": 9.3, "Kr–C": 1.8, "Molière": 18.7}, "nuclear_stopping": {"Al on Os": {"energy_in_the_laboratory_eV": 343, "eV_Å²": {"r²SCAN": 176.0, "ZBL": 192.0}}, "Os on Al": {"energy_in_the_laboratory_eV": 2415, "eV_Å²": {"r²SCAN": 1240.0, "ZBL": 1360.0}}}}, {"energy_eV": 1000, "area_Å²": {"r²SCAN": 1.23, "LDA": 1.22, "PBE0": 1.23, "ωB97M-V": 1.23, "Hartree–Fock": 1.23, "ZBL": 1.34, "Kr–C": 1.26, "Molière": 1.5}, "formulas'_errors_in_%_of_r²SCAN's_area": {"ZBL": 9.2, "Kr–C": 2.6, "Molière": 21.8}, "nuclear_stopping": {"Al on Os": {"energy_in_the_laboratory_eV": 1142, "eV_Å²": {"r²SCAN": 305.0, "ZBL": 333.0}}, "Os on Al": {"energy_in_the_laboratory_eV": 8050, "eV_Å²": {"r²SCAN": 2150.0, "ZBL": 2350.0}}}}, {"energy_eV": 3000, "area_Å²": {"r²SCAN": 0.622, "LDA": 0.621, "PBE0": 0.622, "ωB97M-V": 0.622, "Hartree–Fock": 0.623, "ZBL": 0.671, "Kr–C": 0.636, "Molière": 0.731}, "formulas'_errors_in_%_of_r²SCAN's_area": {"ZBL": 7.8, "Kr–C": 2.2, "Molière": 17.5}, "nuclear_stopping": {"Al on Os": {"energy_in_the_laboratory_eV": 3426, "eV_Å²": {"r²SCAN": 464.0, "ZBL": 500.0}}, "Os on Al": {"energy_in_the_laboratory_eV": 24151, "eV_Å²": {"r²SCAN": 3270.0, "ZBL": 3530.0}}}}]}, "electronic_states": {"about": "In r²SCAN. The screening is the energy as a share of the bare nuclei's repulsion. The spin is the excess of electrons with one spin over those with the other, or 2S. Where S² is well over S(S + 1), the determinant mixes several spin states, and its spin needn't be the true ground state's. Other methods' spins are given where their lowest configuration's differs. A dipole is positive if the second atom's end is. The next configuration's energy is over the lowest's, and is given only where one that was run lies within 1 eV. It has to differ in its numbers of σ, π, δ or φ electrons, or of doubly filled orbitals.", "values": [{"distance_Å": 0.25, "screening": 0.163, "electrons": "33 σ, 36 π, 16 δ, 4 φ", "spin": 1, "S²": 0.75, "highest_filled_level_eV": -4.73, "dipole_D": 0.61, "starts_tried": 5}, {"distance_Å": 0.3, "screening": 0.125, "electrons": "33 σ, 36 π, 16 δ, 4 φ", "spin": 1, "S²": 0.75, "highest_filled_level_eV": -3.24, "dipole_D": -0.4, "next_configuration_eV": 0.95, "starts_tried": 6}, {"distance_Å": 0.35, "screening": 0.0975, "electrons": "32 σ, 37 π, 16 δ, 4 φ", "spin": 1, "S²": 0.76, "highest_filled_level_eV": -3.13, "dipole_D": -1.01, "next_configuration_eV": 0.57, "starts_tried": 6}, {"distance_Å": 0.4, "screening": 0.0776, "electrons": "33 σ, 36 π, 16 δ, 4 φ", "spin": 1, "S²": 0.76, "highest_filled_level_eV": -3.24, "dipole_D": 0.24, "next_configuration_eV": 0.46, "starts_tried": 8}, {"distance_Å": 0.45, "screening": 0.0622, "electrons": "33 σ, 36 π, 16 δ, 4 φ", "spin": 1, "S²": 0.76, "highest_filled_level_eV": -5.31, "dipole_D": 0.35, "starts_tried": 7}, {"distance_Å": 0.5, "screening": 0.05, "electrons": "33 σ, 36 π, 16 δ, 4 φ", "spin": 1, "S²": 0.76, "highest_filled_level_eV": -5.14, "dipole_D": 1.9, "starts_tried": 7}, {"distance_Å": 0.6, "screening": 0.0329, "electrons": "33 σ, 36 π, 16 δ, 4 φ", "spin": 1, "S²": 0.76, "highest_filled_level_eV": -4.92, "dipole_D": 2.24, "starts_tried": 13}, {"distance_Å": 0.7, "screening": 0.0226, "electrons": "33 σ, 36 π, 16 δ, 4 φ", "spin": 1, "S²": 0.93, "highest_filled_level_eV": -4.63, "dipole_D": 1.31, "next_configuration_eV": 0.49, "starts_tried": 13}, {"distance_Å": 0.8, "screening": 0.0159, "electrons": "33 σ, 36 π, 16 δ, 4 φ", "spin": 1, "S²": 0.81, "highest_filled_level_eV": -4.32, "dipole_D": 0.63, "next_configuration_eV": 0.51, "starts_tried": 13}, {"distance_Å": 0.9, "screening": 0.0112, "electrons": "33 σ, 36 π, 16 δ, 4 φ", "spin": 1, "S²": 0.77, "highest_filled_level_eV": -4.19, "dipole_D": 0.8, "next_configuration_eV": 0.92, "starts_tried": 8}, {"distance_Å": 1.0, "screening": 0.00781, "electrons": "33 σ, 36 π, 16 δ, 4 φ", "spin": 1, "S²": 0.76, "highest_filled_level_eV": -4.19, "dipole_D": 1.21, "starts_tried": 9}, {"distance_Å": 1.1, "screening": 0.0054, "electrons": "33 σ, 36 π, 16 δ, 4 φ", "spin": 1, "S²": 0.76, "highest_filled_level_eV": -4.27, "dipole_D": 1.56, "starts_tried": 14}, {"distance_Å": 1.2, "screening": 0.00374, "electrons": "33 σ, 36 π, 16 δ, 4 φ", "spin": 1, "S²": 0.76, "highest_filled_level_eV": -4.41, "dipole_D": 1.69, "starts_tried": 14}, {"distance_Å": 1.3, "screening": 0.0026, "electrons": "33 σ, 36 π, 16 δ, 4 φ", "spin": 1, "S²": 0.76, "highest_filled_level_eV": -3.78, "dipole_D": 1.01, "spin_in_other_methods": {"Hartree–Fock": 3}, "next_configuration_eV": 0.12, "starts_tried": 22}, {"distance_Å": 1.4, "screening": 0.00174, "electrons": "34 σ, 36 π, 15 δ, 4 φ", "spin": 1, "S²": 1.25, "highest_filled_level_eV": -4.6, "dipole_D": 0.18, "spin_in_other_methods": {"Hartree–Fock": 3}, "next_configuration_eV": 0.1, "starts_tried": 21}, {"distance_Å": 1.5, "screening": 0.00111, "electrons": "34 σ, 36 π, 15 δ, 4 φ", "spin": 1, "S²": 1.21, "highest_filled_level_eV": -4.13, "dipole_D": -0.2, "spin_in_other_methods": {"Hartree–Fock": 3}, "next_configuration_eV": 0.05, "starts_tried": 21}, {"distance_Å": 1.6, "screening": 0.000649, "electrons": "34 σ, 36 π, 15 δ, 4 φ", "spin": 3, "S²": 3.78, "highest_filled_level_eV": -4.5, "dipole_D": -0.28, "spin_in_other_methods": {"MP2": 1}, "next_configuration_eV": 0.03, "starts_tried": 21}, {"distance_Å": 1.8, "screening": 1.4e-05, "electrons": "35 σ, 36 π, 14 δ, 4 φ", "spin": 3, "S²": 3.83, "highest_filled_level_eV": -4.4, "dipole_D": 0.23, "next_configuration_eV": 0.23, "starts_tried": 24}, {"distance_Å": 2.0, "screening": -0.000304, "electrons": "35 σ, 36 π, 14 δ, 4 φ", "spin": 3, "S²": 3.83, "highest_filled_level_eV": -4.32, "dipole_D": 1.16, "next_configuration_eV": 0.28, "starts_tried": 27}, {"distance_Å": 2.2, "screening": -0.000464, "electrons": "35 σ, 36 π, 14 δ, 4 φ", "spin": 3, "S²": 3.79, "highest_filled_level_eV": -4.5, "dipole_D": 1.13, "next_configuration_eV": 0.52, "starts_tried": 16}]}, "convergence_with_the_basis": [{"distance_Å": 0.4, "r²SCAN_eV": {"double_zeta": 2788.4, "triple_zeta": 2760.5, "quadruple_zeta": 2756.6}, "triple_over_quadruple_in_%": 0.1}, {"distance_Å": 0.8, "r²SCAN_eV": {"double_zeta": 287.6, "triple_zeta": 283.6, "quadruple_zeta": 282.9}, "triple_over_quadruple_in_%": 0.3}, {"distance_Å": 1.3, "r²SCAN_eV": {"double_zeta": 29.06, "triple_zeta": 28.5, "quadruple_zeta": 28.38}, "triple_over_quadruple_in_%": 0.4}, {"distance_Å": 1.6, "r²SCAN_eV": {"double_zeta": 5.881, "triple_zeta": 5.769, "quadruple_zeta": 5.733}, "triple_over_quadruple_in_%": 0.6}], "against_VASP": {"about": "How close VASP's PAW files can come. These are other runs than those above: r²SCAN without spin and with Fermi smearing of 0.3 eV, for the pair and its atoms, so that both codes treat spin and occupations alike. The values are free energies. VASP had its PBE-made files, a cubic box of 11 Å and the stated cutoff. Its error is against PySCF with all electrons, and includes those of its frozen cores, its overlapping spheres, its cutoff and its box, and that of PySCF's basis. The box's reached 3.5% in tests with Cs, at 3 eV. VASP's error is given as a percentage only where the all-electron repulsion is over 3 eV. A null is a run that didn't converge or finish, as VASP's may not where its spheres overlap far.", "values": [{"distance_Å": 0.9, "all_electrons_eV": 176.0, "VASP_eV": {"Al and Os at 400 eV": 50.16, "Al and Os_pv at 400 eV": 61.39, "Al_sv_GW and Os_sv_GW at 900 eV": 153.4}, "error_in_%": {"Al and Os at 400 eV": -71.5, "Al and Os_pv at 400 eV": -65.1, "Al_sv_GW and Os_sv_GW at 900 eV": -12.8}}, {"distance_Å": 1.0, "all_electrons_eV": 109.7, "VASP_eV": {"Al and Os at 400 eV": 37.92, "Al and Os_pv at 400 eV": 46.12, "Al_sv_GW and Os_sv_GW at 900 eV": 101.1}, "error_in_%": {"Al and Os at 400 eV": -65.4, "Al and Os_pv at 400 eV": -58.0, "Al_sv_GW and Os_sv_GW at 900 eV": -7.8}}, {"distance_Å": 1.1, "all_electrons_eV": 68.46, "VASP_eV": {"Al and Os at 400 eV": 29.19, "Al and Os_pv at 400 eV": 35.66, "Al_sv_GW and Os_sv_GW at 900 eV": 66.34}, "error_in_%": {"Al and Os at 400 eV": -57.4, "Al and Os_pv at 400 eV": -47.9, "Al_sv_GW and Os_sv_GW at 900 eV": -3.1}}, {"distance_Å": 1.2, "all_electrons_eV": 42.92, "VASP_eV": {"Al and Os at 400 eV": 22.31, "Al and Os_pv at 400 eV": 27.31, "Al_sv_GW and Os_sv_GW at 900 eV": 43.16}, "error_in_%": {"Al and Os at 400 eV": -48.0, "Al and Os_pv at 400 eV": -36.4, "Al_sv_GW and Os_sv_GW at 900 eV": 0.6}}, {"distance_Å": 1.3, "all_electrons_eV": 26.8, "VASP_eV": {"Al and Os at 400 eV": 16.43, "Al and Os_pv at 400 eV": 20.02, "Al_sv_GW and Os_sv_GW at 900 eV": 27.28}, "error_in_%": {"Al and Os at 400 eV": -38.7, "Al and Os_pv at 400 eV": -25.3, "Al_sv_GW and Os_sv_GW at 900 eV": 1.8}}, {"distance_Å": 1.4, "all_electrons_eV": 16.19, "VASP_eV": {"Al and Os at 400 eV": 11.3, "Al and Os_pv at 400 eV": 13.65, "Al_sv_GW and Os_sv_GW at 900 eV": 16.64}, "error_in_%": {"Al and Os at 400 eV": -30.2, "Al and Os_pv at 400 eV": -15.7, "Al_sv_GW and Os_sv_GW at 900 eV": 2.8}}, {"distance_Å": 1.5, "all_electrons_eV": 9.088, "VASP_eV": {"Al and Os at 400 eV": 6.967, "Al and Os_pv at 400 eV": 8.368, "Al_sv_GW and Os_sv_GW at 900 eV": 9.446}, "error_in_%": {"Al and Os at 400 eV": -23.3, "Al and Os_pv at 400 eV": -7.9, "Al_sv_GW and Os_sv_GW at 900 eV": 3.9}}, {"distance_Å": 1.6, "all_electrons_eV": 4.32, "VASP_eV": {"Al and Os at 400 eV": 3.467, "Al and Os_pv at 400 eV": 4.227, "Al_sv_GW and Os_sv_GW at 900 eV": 4.54}, "error_in_%": {"Al and Os at 400 eV": -19.7, "Al and Os_pv at 400 eV": -2.1, "Al_sv_GW and Os_sv_GW at 900 eV": 5.1}}, {"distance_Å": 1.8, "all_electrons_eV": -0.946, "VASP_eV": {"Al and Os at 400 eV": -1.062, "Al and Os_pv at 400 eV": -0.892, "Al_sv_GW and Os_sv_GW at 900 eV": -0.906}}, {"distance_Å": 2.0, "all_electrons_eV": -3.042, "VASP_eV": {"Al and Os at 400 eV": -3.054, "Al and Os_pv at 400 eV": -3.026, "Al_sv_GW and Os_sv_GW at 900 eV": -3.046}}, {"distance_Å": 2.2, "all_electrons_eV": -3.647, "VASP_eV": {"Al and Os at 400 eV": -3.647, "Al and Os_pv at 400 eV": -3.643, "Al_sv_GW and Os_sv_GW at 900 eV": -3.651}}]}, "notes_on_the_results": {"doubts": ["CCSD(T) isn't given at 1.6 Å, where its two bases seem to have ended in unlike determinants."]}, "run_times": ["a free atom's levels in PySCF, in r²SCAN and then Hartree–Fock, to choose its frozen core, 2 runs (1 atoms): 2 to 20 s each on 16 vCPUs (AMD EPYC).", "all-electron runs of a free atom in PySCF: a search of its configurations in r²SCAN, and then LDA, PBE0, ωB97M-V, Hartree–Fock, MP2 and CCSD(T), 2 runs (1 atoms): 7 to 340 s each on 16 vCPUs (AMD EPYC, Intel Xeon).", "all-electron runs of the pair at each distance in PySCF: a search of its configurations in r²SCAN, and then LDA, PBE0, ωB97M-V, Hartree–Fock, MP2 and CCSD(T) (2 atoms): 6,185 s on 32 vCPUs (Intel Xeon).", "a search of the pair's configurations, in all-electron Hartree–Fock in PySCF (2 atoms): 2,613 s on 16 vCPUs (AMD EPYC).", "all-electron runs of a free atom in PySCF, from each high-spin filling of its s and d orbitals: r²SCAN, LDA, PBE0, ωB97M-V, Hartree–Fock, MP2 and CCSD(T) (1 atoms): 631 s on 16 vCPUs (AMD EPYC).", "all-electron r²SCAN single points without spin in PySCF, of the pair and its atoms (2 atoms): 182 s on 16 vCPUs (Intel Xeon)."]}